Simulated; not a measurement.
{"formula": "ScMnAsO", "space_group": "P4/nmm", "property": "magnetic ground state among collinear orders", "method": {"name": "r²SCAN", "program": "dft", "known_error": "On insulators without a U in our tests, it told rightly whether a magnet has a net moment or is an antiferromagnet in 124 of 135, missed measured ordered moments by 0.4 μB on average, and gave an order to 9 of 22 that really have none. Its competing phases and elements may have used any of our builds. Put on one zero, their energies agreed within 0.13 meV per atom in nine of ten, but about one magnetic run in fifty ended in another state."}, "notes": ["The moments are spins alone, and a site's is that within a sphere whose radius is about 0.4 of its atom's shortest bond."], "caution": "Some of these results are doubtful; see the notes after them.", "values": {"magnetic_order": "antiferromagnetic", "kind_of_order_is_decided_in_this_method": true, "net_moment_μB_per_formula_unit": 0.0, "site_moments_μB": {"Mn": [3.66, -3.66]}, "list_of_orders": [{"order": "spins opposed in all of the Mn–Mn pairs at 2.69 Å, none at 3.81 Å and all at 8.47 Å", "energy_meV_per_magnetic_atom": -478}, {"order": "the ground state's order (spins opposed in all of the Mn–Mn pairs at 2.69 Å, none at 3.81 Å and none at 8.47 Å)", "energy_meV_per_magnetic_atom": -478}, {"order": "spins opposed in 3/4 of the Mn–Mn pairs at 2.69 Å, half at 3.81 Å and all at 8.47 Å", "energy_meV_per_magnetic_atom": -440}, {"order": "spins opposed in half of the Mn–Mn pairs at 2.69 Å, all at 3.81 Å and all at 8.47 Å", "energy_meV_per_magnetic_atom": -338}, {"order": "parallel spins", "energy_meV_per_magnetic_atom": 0}]}, "structure": {"origin_choice": 2, "cell": {"a": 3.8, "c": 8.543}, "sites": [["Sc", "2c", 0.25, 0.25, 0.3907], ["Mn", "2a", 0.75, 0.25, 0], ["As", "2c", 0.25, 0.25, 0.8108], ["O", "2b", 0.75, 0.25, 0.5]], "relaxed_in": "r²SCAN", "starting_structure": "a calculated one from the Open Quantum Materials Database"}, "ground_state": {"method": "r²SCAN", "program": "dft", "energy_above_hull_meV_per_atom": 99}, "notes_on_the_results": {"notes": ["By their coarse meshes of k-points, the list's energies can be several meV off.", "Spins are opposed in all of the Mn–Mn pairs at 2.69 Å and in none at 3.80 Å. The spins form alternating (100) layers, 1.9 Å apart.", "This is the lowest state found from ten collinear starts. The list's distances and energies, per Mn, are from rougher runs with fewer k-points, on the structure relaxed from parallel spins. With the two compared states relaxed and with the full k-points, this state lies 480 meV per Mn below parallel spins. The order that is lowest in the list has no final run to set against this one, so the pattern of the opposed spins is in doubt. The list leaves out further states, from −337 up. In the list, the state at 0 is a metal.", "Without a U, the gap in r²SCAN of a compound with moments on an open d shell can be several times too narrow."]}}